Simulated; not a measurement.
{"series": "added H, on bare Ir(111)", "what_changes": "the coverage", "about": "These values are gathered from the members' own records, and the series may have further members that aren't given here. A pair of members is compared in the methods that have both. The methods disagree on it if two put it in opposite orders, each by more than any stated margin, and it's otherwise too close to tell if one is within that margin. Signs are counted likewise. A percentage is null where the mean size is within the margin. Agreement between methods doesn't show that they're right.", "quantities": [{"quantity": "the mean energy of 1/2 H₂(g) → H(surface), in eV", "methods_and_checks": ["r²SCAN+rVV10, on the lowest structures that a search on learned potentials and DFT's relaxations found. A mean or a change counts from the starting surface. RPBE and rev-vdW-DF2 are single points on the r²SCAN+rVV10 structures and lattice, and of those only rev-vdW-DF2 has dispersion. The cell keeps the untreated lattice, so a modified layer can be strained. Energies have no zero-point, thermal or spin–orbit terms, and none is a barrier. Against measurements, r²SCAN+rVV10 overbound atoms on metals by a mean 12% of their bonds (28% for halogens), where RPBE erred by 5%, and its shifts of levels were off by 38%. Both missed our marks."], "members": [{"member": "1.3 per nm², or 1/12 for each (1×1) cell of the unreconstructed face", "note": "The added atoms lie on the surface, and break none of its back bonds.", "r²SCAN+rVV10": -0.62, "rev-vdW-DF2": -0.5}, {"member": "3.9 per nm², or 1/4 for each (1×1) cell of the unreconstructed face", "note": "The added atoms lie on the surface, and break none of its back bonds.", "r²SCAN+rVV10": -0.62, "RPBE": -0.39, "rev-vdW-DF2": -0.51}, {"member": "5.2 per nm², or 1/3 for each (1×1) cell of the unreconstructed face", "note": "The added atoms lie on the surface, and break none of its back bonds.", "r²SCAN+rVV10": -0.6, "RPBE": -0.35, "rev-vdW-DF2": -0.48}, {"member": "7.9 per nm², or 1/2 for each (1×1) cell of the unreconstructed face", "note": "The added atoms lie on the surface, and break none of its back bonds.", "r²SCAN+rVV10": -0.6, "rev-vdW-DF2": -0.49}, {"member": "11.8 per nm², or 3/4 for each (1×1) cell of the unreconstructed face", "note": "The added atoms lie on the surface, and break none of its back bonds.", "r²SCAN+rVV10": -0.57, "RPBE": -0.31, "rev-vdW-DF2": -0.46}, {"member": "15.7 per nm², or 1 for each (1×1) cell of the unreconstructed face", "note": "The added atoms lie on the surface, and break none of its back bonds.", "r²SCAN+rVV10": -0.56, "RPBE": -0.3, "rev-vdW-DF2": -0.45}, {"member": "23.6 per nm², or 3/2 for each (1×1) cell of the unreconstructed face", "note": "The added atoms lie on the surface, and break none of its back bonds.", "r²SCAN+rVV10": -0.41, "RPBE": -0.15, "rev-vdW-DF2": -0.29}]}, {"quantity": "the change of the work function, in eV", "methods_and_checks": ["r²SCAN+rVV10, on the lowest structures that a search on learned potentials and DFT's relaxations found. A mean or a change counts from the starting surface. RPBE and rev-vdW-DF2 are single points on the r²SCAN+rVV10 structures and lattice, and of those only rev-vdW-DF2 has dispersion. The cell keeps the untreated lattice, so a modified layer can be strained. Energies have no zero-point, thermal or spin–orbit terms, and none is a barrier. Against measurements, r²SCAN+rVV10 overbound atoms on metals by a mean 12% of their bonds (28% for halogens), where RPBE erred by 5%, and its shifts of levels were off by 38%. Both missed our marks."], "members": [{"member": "1.3 per nm², or 1/12 for each (1×1) cell of the unreconstructed face", "r²SCAN+rVV10": -0.03, "RPBE": -0.02, "rev-vdW-DF2": -0.03}, {"member": "3.9 per nm², or 1/4 for each (1×1) cell of the unreconstructed face", "r²SCAN+rVV10": -0.09, "RPBE": -0.06, "rev-vdW-DF2": -0.11}, {"member": "5.2 per nm², or 1/3 for each (1×1) cell of the unreconstructed face", "r²SCAN+rVV10": -0.07, "RPBE": -0.04, "rev-vdW-DF2": -0.1}, {"member": "7.9 per nm², or 1/2 for each (1×1) cell of the unreconstructed face", "r²SCAN+rVV10": -0.11, "RPBE": -0.08, "rev-vdW-DF2": -0.16}, {"member": "11.8 per nm², or 3/4 for each (1×1) cell of the unreconstructed face", "r²SCAN+rVV10": -0.09, "RPBE": -0.07, "rev-vdW-DF2": -0.18}, {"member": "15.7 per nm², or 1 for each (1×1) cell of the unreconstructed face", "r²SCAN+rVV10": -0.08, "RPBE": -0.06, "rev-vdW-DF2": -0.2}, {"member": "23.6 per nm², or 3/2 for each (1×1) cell of the unreconstructed face", "r²SCAN+rVV10": -0.87, "RPBE": -0.83, "rev-vdW-DF2": -0.95}], "agreement": {"margin": 0.03, "all methods": {"on_each_member's_sign": {"agree": 6, "disagree": 0, "too_close_to_tell": 1}, "on_each_pair's_order": {"agree": 11, "disagree": 0, "too_close_to_tell": 10}}, "RPBE against r²SCAN+rVV10": {"on_each_member's_sign": {"agree": 6, "disagree": 0, "too_close_to_tell": 1}, "on_each_pair's_order": {"agree": 11, "disagree": 0, "too_close_to_tell": 10}, "mean_difference": 0.0257, "mean_absolute_difference_as_percent_of_the_mean_size": 13.4, "mean_absolute_difference_in_changes_between_members_as_percent_of_their_mean_size": 4.6}, "rev-vdW-DF2 against r²SCAN+rVV10": {"on_each_member's_sign": {"agree": 6, "disagree": 0, "too_close_to_tell": 1}, "on_each_pair's_order": {"agree": 12, "disagree": 0, "too_close_to_tell": 9}, "mean_difference": -0.0557, "mean_absolute_difference_as_percent_of_the_mean_size": 29.1, "mean_absolute_difference_in_changes_between_members_as_percent_of_their_mean_size": 21.1}}}, {"quantity": "the energy to take off IrH(g), in eV", "methods_and_checks": ["r²SCAN+rVV10. Each value is one local removal from the lowest structure that a search found, with ligands from within 5 Å. What stays behind was only relaxed, so a value is an upper bound, and can jump by several eV between members with the atom that was within reach and how well its hole heals. All the methods share those structures, so their agreement doesn't make such a jump a trend in etching. None has been checked against a measurement. RPBE and rev-vdW-DF2 are single points on the r²SCAN+rVV10 structures and lattice, and of those only rev-vdW-DF2 has dispersion. The cell keeps the untreated lattice, so a modified layer can be strained. Energies have no zero-point, thermal or spin–orbit terms, and none is a barrier."], "members": [{"member": "1.3 per nm², or 1/12 for each (1×1) cell of the unreconstructed face", "note": "Bonds cut: 9 Ir–Ir. It had 1 of its 1 ligand already.", "r²SCAN+rVV10": 8.92, "RPBE": 7.34, "rev-vdW-DF2": 8.68}, {"member": "3.9 per nm², or 1/4 for each (1×1) cell of the unreconstructed face", "note": "Bonds cut: 9 Ir–Ir and 1 Ir–H. It had none of its 1 ligand, and took 1 from other atoms.", "r²SCAN+rVV10": 8.86, "RPBE": 7.31, "rev-vdW-DF2": 8.64}, {"member": "5.2 per nm², or 1/3 for each (1×1) cell of the unreconstructed face", "note": "Bonds cut: 9 Ir–Ir and 1 Ir–H. It had none of its 1 ligand, and took 1 from other atoms.", "r²SCAN+rVV10": 8.78, "RPBE": 7.17, "rev-vdW-DF2": 8.53}, {"member": "7.9 per nm², or 1/2 for each (1×1) cell of the unreconstructed face", "note": "Bonds cut: 9 Ir–Ir and 1 Ir–H. It had none of its 1 ligand, and took 1 from other atoms.", "r²SCAN+rVV10": 8.28, "RPBE": 6.82, "rev-vdW-DF2": 8.13}, {"member": "11.8 per nm², or 3/4 for each (1×1) cell of the unreconstructed face", "note": "Bonds cut: 9 Ir–Ir. It had 1 of its 1 ligand already.", "r²SCAN+rVV10": 8.22, "RPBE": 6.69, "rev-vdW-DF2": 8.09}, {"member": "15.7 per nm², or 1 for each (1×1) cell of the unreconstructed face", "note": "Bonds cut: 9 Ir–Ir. It had 1 of its 1 ligand already.", "r²SCAN+rVV10": 8.57, "RPBE": 6.84, "rev-vdW-DF2": 8.31}, {"member": "23.6 per nm², or 3/2 for each (1×1) cell of the unreconstructed face", "note": "Bonds cut: 9 Ir–Ir and 2 Ir–H. It had 1 of its 1 ligand already.", "r²SCAN+rVV10": 6.67, "RPBE": 5.13, "rev-vdW-DF2": 6.5}], "agreement": {"margin": 0.03, "all methods": {"on_each_member's_sign": {"agree": 7, "disagree": 0}, "on_each_pair's_order": {"agree": 19, "disagree": 0, "too_close_to_tell": 2}}, "RPBE against r²SCAN+rVV10": {"on_each_member's_sign": {"agree": 7, "disagree": 0}, "on_each_pair's_order": {"agree": 19, "disagree": 0, "too_close_to_tell": 2}, "mean_difference": -1.57, "mean_absolute_difference_as_percent_of_the_mean_size": 18.9, "mean_absolute_difference_in_changes_between_members_as_percent_of_their_mean_size": 11.8}, "rev-vdW-DF2 against r²SCAN+rVV10": {"on_each_member's_sign": {"agree": 7, "disagree": 0}, "on_each_pair's_order": {"agree": 21, "disagree": 0}, "mean_difference": -0.203, "mean_absolute_difference_as_percent_of_the_mean_size": 2.4, "mean_absolute_difference_in_changes_between_members_as_percent_of_their_mean_size": 7.7}}}]}